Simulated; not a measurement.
{"formula": "Nb2AuGa3", "space_group": "P6_3/mmc", "property": "orbital make-up of the electronic states", "method": {"name": "r²SCAN, with Löwdin's projections of the states", "program": "our DFT code", "known_error": "In our tests on 61 crystals, our DFT code and VASP agreed within 0.05 eV on a centre and 1 point on a share nine times in ten, but another choice of orbitals often changes a share by 10 to 60% of itself, and typically moves a centre by 0.1 eV, or by 0.3 for an early metal's d and 0.7 for a metal's p."}, "notes": ["Our DFT code projects the states on free atoms' orbitals, made orthogonal by Löwdin's method, and our own script averages over energy, so counts and shares are approximate.", "A shell's centre is the mean energy of the middle 80% of its filled states, over all its element's atoms, and its marks are the means around their 10% and 90% points. Its count includes its share of the bonds, so a formally empty shell has one too.", "Energies are from the Fermi level, and states are counted down to −12 eV, or −17 for Nb 4d, Ga 4s and Ga 4p. A shell may have gaps between its marks, so its centre is a mean and needn't be a level. Weight in a distant band can pull a mark far out, and the centre too.", "Densities of states are of both spins, and are converged to about 5%, except beside narrow peaks and in dips. Those at the Fermi level are averaged over about 0.1 eV, so beside a steep edge they take in its tail.", "The rest of the states lies in shells that aren't named, such as most elements' outer s, or in no orbital, as between the atoms. Most metals' empty p shells aren't projected on, so their neighbours' counts and shares take in part of that weight.", "These states are calculated without spin–orbit coupling, which would split Au 5d."], "structure": {"cell": {"a": 5.189, "c": 8.18}, "sites": [["Nb", "4f", "1/3", "2/3", 0.0749], ["Au", "2a", 0, 0, 0], ["Ga", "6h", 0.8251, 0.6502, 0.25]], "relaxed_in": "r²SCAN", "starting_structure": "a calculated one from the Alexandria database"}, "values": {"filled_shells": {"Nb 4d": {"electrons_per_atom": 4.3, "centre_eV": -2.1, "lower_mark_eV": -6.0, "upper_mark_eV": -0.6}, "Au 5d": {"electrons_per_atom": 9.4, "centre_eV": -6.19, "lower_mark_eV": -7.5, "upper_mark_eV": -4.0}, "Ga 4s": {"electrons_per_atom": 0.9, "centre_eV": -8.08, "lower_mark_eV": -11.2, "upper_mark_eV": -3.3}, "Ga 4p": {"electrons_per_atom": 2.3, "centre_eV": -4.54, "lower_mark_eV": -9.3, "upper_mark_eV": -1.4}}, "states_at_the_fermi_level_per_eV_per_atom": 0.23, "mean_states_per_eV_per_atom_in_ranges_from_the_fermi_level": {"−1.5 to 0 eV": 0.55, "−0.3 to 0 eV": 0.36, "0 to 0.3 eV": 0.17, "0 to 1.5 eV": 0.4}, "shares_at_the_fermi_level_percent": {"Nb 4d": 74, "Ga 4p": 16, "Au 5d": 5, "Ga 4s": 1, "the rest": 5}, "states_at_the_fermi_level_per_eV_per_atom_of_its_element": {"Nb 4d": 0.52, "Au 5d": 0.067, "Ga 4s": 0.004, "Ga 4p": 0.072}}, "ground_state": {"method": "r²SCAN", "program": "our DFT code", "energy_above_hull_meV_per_atom": 25, "magnetic_order": "none"}, "notes_on_the_results": {"notes": ["Within 1.5 eV of the Fermi level the density of states, per eV and atom and averaged over about 0.1 eV, is highest (0.99) at −1.20 eV. It stays above half of that from −2.68 to −0.88 eV, which reaches beyond those 1.5 eV. Within 1.5 eV of the Fermi level it is lowest (0.16) at +0.15 eV."]}, "run_times": {"this_property": ["Our DFT code, r²SCAN single point with density of states (12 atoms, 320 k-points, 1,800-point k-mesh for the density of states): 16 s on 16 vCPUs (AMD EPYC)."]}}